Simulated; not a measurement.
{"film": "amorphous In–Ga–Zn oxide (In:Ga:Zn = 4:1:1)", "defect": "one H in an oxygen vacancy", "series": "Single H atoms in oxygen vacancies in amorphous In–Ga–Zn oxide (In:Ga:Zn = 4:1:1), from site to site", "method": "Plane-wave PAW DFT in our DFT code, at the one k-point (¼, ¼, ¼) and at the film's own fixed lattice. r²SCAN found the structures, with the middle of a smooth cutoff at 330 eV in the searches and then at 540 eV. HSE06, DD-PBE0 and HISS are single points at those structures, at 510 eV. DD-PBE0 has 1/ε∞ = 0.257 of exact exchange, by the film's calculated ε∞, and HISS is a double range-separated hybrid. An even number of electrons was relaxed without spin, and then tested for a lower magnetic state in r²SCAN, but in the hybrids only at saddles with a narrow gap. \"HSE06, relaxed\" is no single point, but has each structure converged again in HSE06. At each charge DFT relaxed starting structures about the site, and for a full shell that stayed there a learned potential proposed more. The lowest form at the site was taken, which needn't be the lowest in the cell. Where hops were searched, it then settled, step by step, into any lower minimum that it reaches with its electrons kept, either over less than 0.2 eV or, if that minimum is no hop away, by a way no higher than its lowest hop. Values are for the settled form unless they say otherwise. Only forms with the H on metal were searched, and a hydroxyl beside trapped electrons may lie lower. Further electrons count as the defect's if a metal within 4.2 Å of the H has a good share of them, so their trap may be a new bond beside it. Some starts at −1 moved metals or an O by 1 to 3 Å to make room for one, and how fast such a form arises is unknown. The learned potential followed up only the first round of those starts, and only where that gave a new or lower form. A formation energy has the Fermi level at the conduction edge, counts O from ½O₂ and H from ½H₂ at rest, and has Kumagai and Oba's correction for a charge's images. A level (q/q′) is the Fermi level at which those charges tie. Levels are counted from the same method's conduction edge in the perfect cell, with its atoms at rest, so a negative one is in the gap and a positive one in the band. That edge is at Γ, from a 2×2×2 mesh. Electrons that spread over more than a quarter of the atoms are the band's, and give no value. Atoms' shares and charges, lengths and harmonic wavenumbers are r²SCAN's. A free energy adds the ideal gas and three modes for each atom that comes or goes, and no other change in the film's vibrations or edges. To see whether the glass itself had relaxed, each full shell's form was undone, with any missing O put back in the best of up to 25 holes. A form one hop away wasn't, and may include such a gain. It's the end of one of the lowest few hops, and others may end lower. In, Ga and Zn count as bonded to O within 2.65, 2.35 and 2.5 Å, and to H within 2.45, 2.2 and 2.25. A bond to O is broken or made if it passes that by 0.15 Å on both sides. Coordinates are in Å from the O, the vacant site, the H or the middle of two H.", "film's_making": "The film is modelled by 7 cubic, periodic and stoichiometric cells of 174 atoms, with no surface and no hydrogen of their own. A learned potential cooled each from a melt, at 10 K/ps from 1,900 to 700 K, at no pressure. 1 more of this film's cells was dropped for beginning to crystallise. r²SCAN relaxed the cells to zero pressure, though a cube keeps a shear stress of about 1 GPa, and aged them: it put a vacancy (neutral, and +2) or a proton at each O, or a hydride beside each metal atom, relaxed, undid that and relaxed again, and kept any form that was over 0.04 eV lower with no O–O or metal–metal bond. A wider search can still find lower ones. A sputtered or ALD film isn't made so, and its structure may differ.", "known_errors": "At 34 sites r²SCAN's search was repeated with twice the effort and another seed. Of their 60 forms, 49 kept their energy within 0.05 eV. Seven came out lower, by up to 0.4 eV (about 30% of r²SCAN's gap), and four higher, by up to 0.75. Forms in five compositions were relaxed again in cells eight times as large, in r²SCAN at the lower cutoff and with no new search. Some bare vacancies then gave their electrons to the band, and fell by 0.4 to 1.5 eV (30% of r²SCAN's gap or more), so the small cell can hold forms that a film wouldn't. They were all three neutral ones whose filled level lay within 0.3 eV of the conduction edge, three of 13 from there to 0.7, and seven of nine at +1 within 0.6, but none of 13 deeper forms. With electrons kept at the defect, 39 levels moved by 0.05 eV (root mean square; 4% of that gap), and 81 formation energies by 0.06, but 20 others, in which more than five atoms move over 0.5 Å, by 0.18 (15%). At the same structures, 16 r²SCAN levels differed in VASP by 0.04 eV, and 40 formation energies by 0.07 (root mean squares; 3 and 5% of the gap). From each method's conduction edge, 29 levels lay on average 0.57 eV higher in r²SCAN than in the RPA with G₀W₀'s edge, and 0.40 higher in HSE06 (19 and 14% of G₀W₀'s gap). DD-PBE0's and HISS's differed from the RPA's by 2 and 5% of it (root mean squares), though their gaps are 17% wider. Those tests were made before starts that rearrange the film were added at −1. With about twice the starts, that form's energy then stayed within 0.05 eV at 11 of 16 sites, fell at two, by up to 0.7 eV (about half of r²SCAN's gap), and rose at three, by up to 0.5. In cells eight times as large, 20 forms with two electrons trapped beside one H were relaxed again too. Five of the nine whose filled level lay over r²SCAN's conduction edge or within 0.3 eV of it gave them to the band, but none of 11 deeper ones. With their electrons kept, their levels moved by 0.05 eV (root mean square; 3% of r²SCAN's gap). ", "lab_check": "We found no measured thermodynamic level or formation energy of this defect in an amorphous film, so those and their trends with composition are unchecked. In crystalline ZnO, r²SCAN makes H on an O site a shallow donor, as is observed. Five of hydrogen's harmonic wavenumbers in crystalline ZnO and In₂O₃ were 5.3% from measured ones in r²SCAN (root mean square, with the stretches' anharmonicity taken out), which just misses our bar of 5%. This defect's two were 8% low and 5% high. HSE06's gap of amorphous InGaZnO₄ is 21% under measured ones, and DD-PBE0's and HISS's are 8 to 9% over.", "cell": {"atoms": "In48 Ga12 Zn12 O102", "side_Å": 13.16, "film's_density_g/cm³": 6.37}, "site": "cell 1, site 140 (InGa2), an O that was chosen at random, apart from its cell's others", "that_O_in_the_perfect_film": {"its_metals_(and_how_many_O_each_has)": "Ga at 1.85 Å (4 O), Ga at 1.87 Å (5 O), In at 2.13 Å (6 O)", "Bader_charge_e": -1.32, "electron's_potential_energy_over_the_mean_at_O_eV": -0.22, "atoms_within_3.5_Å_xyz": "O 0.00 0.00 0.00; Ga -0.61 -0.97 -1.46; Ga -0.42 1.77 0.40; In 1.91 -0.24 0.91; O 1.71 1.93 0.96; O -2.44 -0.74 -1.26; O 0.79 -0.51 2.70; O -0.41 -2.74 -1.04; O 0.07 2.78 -1.08; O 0.05 -0.27 -3.05; O -0.87 2.21 2.19; O -2.34 2.25 -0.12; O 2.43 -2.41 0.63; O -1.96 -2.43 1.57"}, "cell's_gap_eV": {"r²SCAN": 1.07, "HSE06": 2.11, "DD-PBE0": 2.86, "HISS": 2.98, "HSE06, relaxed": 2.19}, "calculated_static_permittivity_in_the_correction": 14.0, "charges": [{"charge": "+1", "starting_structures": "28", "hydrogen_is": "H on metal", "hydrogen": [{"nearest_O_Å": 2.61, "its_metals": "Ga at 1.63 Å (3 O), In at 1.88 Å (5 O)", "Bader_charge_e": -0.46}], "from_the_chosen_site_Å": 1.13, "film's_change": {"furthest_move": "O by 1.42 Å", "move_over_0.5_Å": "2 O and 1 Ga", "bonds_broken": "1 Zn–O", "bonds_made": "1 Ga–O"}, "atoms_within_3.5_Å_xyz": "H 0.00 0.00 0.00; Ga -1.23 -0.70 -0.80; In 1.11 -0.04 1.52; O -2.59 0.22 0.19; O -0.83 -0.13 -2.51; O 1.34 -1.78 -1.60; O 0.88 2.06 1.59; Ga -1.93 1.87 0.95; O -1.38 -2.49 -0.44; O 1.52 -2.23 1.20; O -0.49 -0.20 2.92; O -1.06 2.78 -0.39; O 3.05 0.08 0.53; Ga 0.91 -0.62 -2.92", "H's_wavenumbers_cm⁻¹": [1895, 777, 659], "formation_energy_eV": {"r²SCAN": 3.1, "HSE06": 3.13, "DD-PBE0": 3.47, "HISS": 3.73, "HSE06, relaxed": 3.15}, "of_which_the_images'_correction_in_r²SCAN_eV": 0.08, "to_add_for_a_free_energy_eV": {"for its O, against 0.2 bar of O₂": {"100 °C": -0.4}, "for its H, against 0.05 bar of H₂": {"100 °C": 0.32}, "note": "Those two gases can't be in equilibrium together. In H₂, water sets a far lower potential for O, which wasn't calculated."}}, {"charge": "0", "starting_structures": "6, of which 4 gave electrons to the conduction band", "hydrogen_is": "H on metal", "hydrogen": [{"nearest_O_Å": 2.472, "its_metals": "Ga at 1.79 Å (4 O), In at 1.84 Å (5 O)", "Bader_charge_e": -0.45}], "trapped_electrons": {"of_the_highest_filled_level": "In with 3 O has 26% (and gains 0.49 e), Zn with 3 O has 10% (and gains 0.14 e)", "closest_of_those_metals": "In–Zn at 3.14 Å, against 3.36 in the perfect film"}, "from_the_chosen_site_Å": 1.15, "film's_change": {"furthest_move": "O by 2.62 Å", "move_over_0.5_Å": "2 O, 1 Zn and 1 Ga", "bonds_broken": "3 In–O and 2 Zn–O", "bonds_made": "1 In–O, 2 Ga–O and 1 Zn–O"}, "trapped_electrons'_Kohn–Sham_level_eV": {"r²SCAN": -0.77, "HSE06": -1.41, "DD-PBE0": -2.13, "HISS": -2.09}, "formation_energy_eV": {"r²SCAN": 5.76, "HSE06": 5.82, "DD-PBE0": 5.86, "HISS": 6.46}}, {"charge": "−1", "starting_structures": "66, of which 44 gave electrons to the conduction band, 1 went to another place or bonding and 1 trapped their charge elsewhere in the film", "hydrogen_is": "H on metal", "hydrogen": [{"nearest_O_Å": 2.479, "its_metals": "Ga at 1.55 Å (3 O)", "Bader_charge_e": -0.43}], "trapped_electrons": {"of_the_highest_filled_level": "In with 4 O has 21% (and gains 0.66 e), Ga with 3 O has 19% (and gains 0.56 e)", "closest_of_those_metals": "In–Ga at 2.68 Å, against 3.54 in the perfect film"}, "from_the_chosen_site_Å": 1.5, "film's_change": {"furthest_move": "In by 0.55 Å", "move_over_0.5_Å": "1 In", "bonds_broken": "1 In–O"}, "atoms_within_3.5_Å_xyz": "H 0.00 0.00 0.00; Ga 0.25 1.49 -0.38; O -1.04 -0.87 -2.08; O 0.17 2.14 1.38; In -2.24 -1.24 -0.33; O 1.97 -0.81 1.54; Ga 0.80 -1.24 -2.25; O -1.46 2.14 -1.04; In 2.75 -0.57 -0.54; O -2.60 0.36 1.20; O -0.78 -2.78 0.60; Zn -1.47 1.41 2.34; O 0.98 2.30 -1.89; In 0.82 -2.45 1.90; In 1.52 0.95 2.66; O 2.83 1.53 0.03", "H's_wavenumbers_cm⁻¹": [1897, 788, 650], "trapped_electrons'_Kohn–Sham_level_eV": {"r²SCAN": -0.25, "HSE06": -0.85, "DD-PBE0": -1.57, "HISS": -1.43, "HSE06, relaxed": -0.92}, "formation_energy_eV": {"r²SCAN": 5.21, "HSE06": 4.92, "DD-PBE0": 4.61, "HISS": 4.97, "HSE06, relaxed": 4.85}, "of_which_the_images'_correction_in_r²SCAN_eV": 0.1, "to_add_for_a_free_energy_eV": {"for its O, against 0.2 bar of O₂": {"100 °C": -0.4}, "for its H, against 0.05 bar of H₂": {"100 °C": 0.32}, "note": "Those two gases can't be in equilibrium together. In H₂, water sets a far lower potential for O, which wasn't calculated."}}], "level_(+1/−1)_from_the_conduction_edge_eV": {"r²SCAN": 1.06, "HSE06": 0.89, "DD-PBE0": 0.57, "HISS": 0.62, "HSE06, relaxed": 0.85}, "stable_charge_at_the_conduction_edge,_before_any_hop": {"r²SCAN": "+1", "HSE06": "+1", "DD-PBE0": "+1", "HISS": "+1", "HSE06, relaxed": "+1"}, "those_methods_agree_on_it": true, "formation_energy_of_this_site's_vacancy_with_no_H,_before_any_settling_elsewhere,_by_charge_eV": {"+2": {"r²SCAN": 2.78, "HSE06": 2.94, "DD-PBE0": 3.61, "HISS": 4.02, "HSE06, relaxed": 3.04}, "0": {"r²SCAN": 3.86, "HSE06": 3.66, "DD-PBE0": 3.69, "HISS": 4.1, "HSE06, relaxed": 3.63}}, "energy_of_filling_it_from_H₂,_for_each_H,_with_electrons_at_the_conduction_edge_eV": {"from charge 0 to +1": {"r²SCAN": -0.76, "HSE06": -0.52, "DD-PBE0": -0.21, "HISS": -0.37, "HSE06, relaxed": -0.48}, "from charge +2 to +1": {"r²SCAN": 0.32, "HSE06": 0.2, "DD-PBE0": -0.14, "HISS": -0.29, "HSE06, relaxed": 0.11}}, "notes": ["At charge 0, relaxing in HSE06 led to another structure, with a move of 0.7 Å, so that has no value.", "At charge −1, in r²SCAN, the highest filled level lies over the conduction edge or within 0.3 eV of it, so in a larger cell the band may take its electrons."], "note_on_the_runs": "A run of rough relaxations has up to four, with the time of all and the steps of the longest.", "run_times": ["rough r²SCAN relaxations of a search, in our DFT code, 13 runs (174 atoms): 38 to 393 s each on 8 vCPUs (AMD EPYC).", "relaxations with a learned potential, and not DFT, 2 runs (174 atoms): 4 to 8 s each on one shared H100.", "rough r²SCAN relaxations of a search, in our DFT code, 35 runs (174 atoms): 105 to 2,487 s each on 4 vCPUs (AMD EPYC, AMD EPYC 9755, Intel Xeon).", "r²SCAN relaxation and single point, in our DFT code, 3 runs (174 atoms): 442 to 1,038 s each on 8 vCPUs (AMD EPYC, AMD EPYC 9755, Intel Xeon).", "single points in HSE06, DD-PBE0, HISS, with the search for lower states, in our DFT code, 3 runs (174 atoms): 41 to 187 s each on one H100.", "HSE06 relaxation and single point, in our DFT code, 3 runs (174 atoms): 24 to 66 s each on one H100.", "r²SCAN force constants by finite differences, in our DFT code, 3 runs (174 atoms): 190 to 392 s each on 8 vCPUs (AMD EPYC, AMD EPYC 9755).", "the molecule O₂ in each method, in our DFT code (2 atoms): 58 s on one H200.", "the molecule H₂ in each method, in our DFT code (2 atoms): 136 s on one H200.", "r²SCAN relaxation and single point, in our DFT code (174 atoms): 14 s on one H200.", "single points in HSE06, DD-PBE0, HISS, with the search for lower states, in our DFT code (174 atoms): 53 s on one H200.", "HSE06 relaxation and single point, in our DFT code (174 atoms): 26 s on one H200.", "single points in r²SCAN, HSE06, DD-PBE0, HISS, with the search for lower states, in our DFT code (174 atoms): 149 s on one H200.", "single points in HSE06, with the search for lower states, in our DFT code (174 atoms): 40 s on one H200."]}